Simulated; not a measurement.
{"formula": "InAl11O17", "space_group": "P6_3/mmc", "property": "Seebeck coefficient against doping and temperature", "of": {"carriers": "electrons"}, "method": {"name": "Boltzmann equation at a constant relaxation time, on HSE06's bands with spin–orbit coupling, as our own script fitted them to its levels and r²SCAN's", "program": "The DFT code and BoltzTraP2 26.3.1", "known_error": "In our only tests with gaps over 1 eV in r²SCAN, on three oxides and TiCoSb, whose gaps reach 2.2 eV, it fell short of all 14 measured coefficients, typically by a third."}, "notes": ["BoltzTraP2 interpolated the bands from 29 k-points that symmetry leaves distinct, and misses further points near the edges by about 1 meV.", "Each mass is that of one parabolic band with as many electrons and the same conductivity or Seebeck coefficient.", "While one sign of carrier conducts, the coefficient depends on how the relaxation time changes with energy, and not on its length. The second set of values has scattering in proportion to the density of states, which in doped crystals missed measurements by more, nearly always falling short, and sometimes had the wrong sign.", "The highest power factor is sought among the dopings of 10¹⁷ to 10²¹ per cm³ that give the coefficient the carriers' own sign, and leave the Fermi level within 0.5 eV of the gap.", "Doping only moves the Fermi level in the static crystal's bands, which is crude at 10²¹ per cm³. Phonon drag and polarons are left out, and whether the crystal can be so doped or so heated isn't calculated.", "The remaining notes are on the crystal's structure and ground state.", "The gap in r²SCAN is typically 20 to 30% too narrow, by our tests."], "caution": "Some of these results are doubtful; see the notes after them.", "values": {"net_doping_per_cm3": [1e+18, 1e+19, 1e+20, 1e+21], "seebeck_coefficient_microvolt_per_K": {"300 K": [-656, -458, -260, -70], "600 K": [-708, -509, -311, -111], "900 K": [-732, -534, -335, -133]}, "seebeck_coefficient_with_scattering_by_density_of_states_microvolt_per_K": {"300 K": [-634, -436, -242, -53], "600 K": [-696, -497, -299, -108], "900 K": [-736, -538, -340, -150]}, "seebeck_coefficient_by_axis_microvolt_per_K": {"a": {"300 K": [-657, -459, -261, -70], "600 K": [-708, -510, -311, -111], "900 K": [-732, -534, -335, -132]}, "c": {"300 K": [-555, -357, -158, -27], "600 K": [-640, -442, -247, -104], "900 K": [-715, -517, -323, -167]}}, "conductivity_over_relaxation_time_1e18_per_ohm_m_s": {"300 K": [0.017, 0.17, 1.7, 15], "600 K": [0.015, 0.15, 1.5, 13], "900 K": [0.013, 0.13, 1.3, 11]}, "conductivity_over_relaxation_time_by_axis_1e18_per_ohm_m_s": {"a": {"300 K": [0.025, 0.25, 2.5, 23], "600 K": [0.022, 0.22, 2.2, 19], "900 K": [0.019, 0.19, 1.9, 16]}, "c": {"300 K": [0.00071, 0.007, 0.057, 0.14], "600 K": [0.00031, 0.003, 0.028, 0.15], "900 K": [0.00021, 0.0021, 0.02, 0.15]}}, "fermi_level_above_the_conduction_band_bottom_eV": {"300 K": [-0.14, -0.08, -0.02, 0.09], "600 K": [-0.32, -0.21, -0.08, 0.08], "900 K": [-0.52, -0.35, -0.16, 0.05]}, "conductivity_mass_in_electron_masses": {"300 K": [1.6, 1.6, 1.7, 1.8], "600 K": [1.9, 1.9, 1.9, 2.2], "900 K": [2.2, 2.2, 2.2, 2.6]}, "seebeck_mass_in_electron_masses": {"300 K": [3.5, 3.5, 3.4, 2.4], "600 K": [2.6, 2.6, 2.6, 2.0], "900 K": [2.1, 2.1, 2.1, 1.7]}, "highest_power_factor_over_relaxation_time_1e10_W_per_m_K2_s": {"300 K": 14, "600 K": 21, "900 K": 23}, "doping_at_that_power_factor_per_cm3": {"300 K": 3e+20, "600 K": 4e+20, "900 K": 5e+20}, "seebeck_coefficient_at_that_power_factor_microvolt_per_K": {"300 K": -172, "600 K": -184, "900 K": -191}, "gap_of_these_bands_eV": 4.72}, "structure": {"cell": {"a": 5.597, "c": 22.855}, "sites": [["In", "2c", "1/3", "2/3", 0.25], ["Al", "2a", 0, 0, 0], ["Al", "4f", "1/3", "2/3", 0.5247], ["Al", "4f", "1/3", "2/3", 0.6752], ["Al", "12k", 0.1673, 0.3346, 0.1053], ["O", "2d", "1/3", "2/3", 0.75], ["O", "4e", 0, 0, 0.1396], ["O", "4f", "1/3", "2/3", 0.0548], ["O", "12k", 0.157, 0.314, 0.5491], ["O", "12k", 0.4985, 0.997, 0.1436]], "relaxed_in": "r²SCAN", "starting_structure": "a calculated one from the Materials Project"}, "ground_state": {"method": "r²SCAN", "program": "dft", "energy_above_hull_meV_per_atom": 38, "magnetic_order": "none"}, "notes_on_the_results": {"notes": ["The bands are r²SCAN's, corrected by a fit to HSE06's own levels at 31 k-points. Near the edges the fit misses a point that is left out of it by about 1 meV, on average.", "The bands have a gap of 4.72 eV, against a gap of 4.05 eV in r²SCAN with spin–orbit coupling.", "Within 0.3 eV of their bottom, the conduction bands have minima at M (3 valleys) and at L (3 valleys, 0.01 eV higher). Valleys with a barrier of under 15 meV between them count as one.", "In so long a cell, one of the valleys that are listed at M and L may be only another's fold along c.", "The values without an axis are for grains of all orientations side by side. It can conduct under 5% as well along c as it does at best, so the coefficient there is of little use."]}, "run_times": {"this_property": ["r²SCAN+SOC single point with band energies, 3 runs (58 atoms, 16 k-points): from 24 s (bands at 3 k-points) to 2.5 min (bands at 41 k-points) on 16 vCPUs, summing to 3.3 min.", "Gaussian-process model of a hybrid's correction to the bands, 3 runs: 1 to 2 s each on 4 vCPUs (AMD EPYC), summing to 4 s.", "HSE06+SOC single point with band energies, 5 runs (58 atoms, 9 k-points, light settings): from 7.6 min to 16 min (both of those: bands at 6 k-points) on 8 vCPUs (Intel Xeon), summing to 55 min.", "BoltzTraP2, band interpolation and Boltzmann transport (58 atoms, 6 bands, 29 irreducible k-points): 4 s on 4 vCPUs (AMD EPYC).", "BoltzTraP2, band interpolation and search for valleys (58 atoms, 6 bands, 29 irreducible k-points): 2 s on 4 vCPUs (AMD EPYC).", "Together these used 8.2 vCPU-hours."]}}